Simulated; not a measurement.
{"formula": "Ti2Ta6W", "space_group": "P-3m1", "property": "plasma frequency and Fermi velocity", "method": {"name": "r²SCAN", "program": "The DFT code and BoltzTraP2 26.3.1", "known_error": "In our tests on 28 metals, its plasma frequencies missed the measured ones by 13% in the median and were mostly too high, most of all in the magnets Fe and FeSn, at 1.7 and 2.6 times the measured."}, "notes": ["BoltzTraP2 interpolated the bands from 1095 irreducible k-points. The sums over the Fermi surface are at 300 K, without spin–orbit coupling. The plasma frequency is Drude's, unscreened. All electrons are taken to have one mean free path λ, which isn't calculated. Correlations that make electrons heavier are left out.", "These are the figures of the magnetic order that is given, and can change much with that order."], "caution": "The crystal's structure or ground state is in some doubt; see the notes after the results.", "structure": {"cell": {"a": 4.601, "c": 8.614}, "sites": [["Ti", "2d", "1/3", "2/3", 0.4363], ["Ta", "2c", 0, 0, 0.3307], ["Ta", "2d", "1/3", "2/3", 0.1052], ["Ta", "2d", "1/3", "2/3", 0.77], ["W", "1a", 0, 0, 0]], "relaxed_in": "r²SCAN", "starting_structure": "a calculated one from the Alexandria database"}, "values": {"plasma_frequency_eV": 4.33, "rms_fermi_velocity_1e5_m_per_s": 3.33, "resistivity_times_mean_free_path_1e-16_ohm_m2": 9.82, "lowest_plasma_frequency_eV": 4.29, "highest_plasma_frequency_eV": 4.39, "resistivity_times_mean_free_path_along_best_axis_1e-16_ohm_m2": 9.37, "resistivity_times_mean_free_path_along_worst_axis_1e-16_ohm_m2": 10.1}, "ground_state": {"method": "r²SCAN", "program": "dft", "energy_above_hull_meV_per_atom": 45, "magnetic_order": "antiferromagnetic", "kind_of_order_is_decided_in_this_method": false}, "notes_on_the_results": {"notes": ["The plasma frequency is 4.29 eV in the ab plane and 4.39 along c, with a root mean square of 4.33. On their own k-mesh, these sums have 1.13 states per eV and atom at the Fermi level.", "The resistivity times λ is 10.1 × 10⁻¹⁶ Ω m² in the ab plane and 9.37 along c, with a harmonic mean of 9.82.", "The remaining notes are on the crystal's structure and ground state.", "The magnetic order is undecided, since the lowest states are too close to rank with confidence. DFT often gives a metal weak moments that the real one lacks, so this one's may not be real."]}, "run_times": {"this_property": ["r²SCAN single point with band energies, 8 runs (9 atoms, 726 k-points, spin-polarised): from 28 s (bands at 69 k-points) to 66 s (bands at 320 k-points) on 16 vCPUs (AMD EPYC), summing to 6.5 min.", "BoltzTraP2, band interpolation and Boltzmann transport, 4 runs (9 atoms, 20 bands): from 8 s (69 irreducible k-points) to 15 s (1,095 irreducible k-points) on 4 vCPUs (AMD EPYC), summing to 43 s.", "Together these used 1.8 vCPU-hours."]}}